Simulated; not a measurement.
{"defect": "a vacancy of O", "place": "6.0 Å into the amorphous Al₂O₃ from interface 1, the upper (001) face of Ge under Al₂O₃", "stack": "Al₂O₃ on Ge(001)", "series": ["the O vacancy in a stack of Al₂O₃ on Ge(001), by its depth at interface 1, the upper (001) face of Ge under Al₂O₃"], "model": "The clean cell has 242 atoms and is 11.4 × 11.4 Å in the plane. It repeats 17 Å of Ge and 13 Å of amorphous Al₂O₃, with no vacuum. The cell is a periodic stack of 17 Å of Ge(001), at its own r²SCAN lattice in the plane, and 13 Å of amorphous Al₂O₃, of about 3.1 g/cm³. The channel's two faces have 25 Ge–O and 4 Ge–H bonds, and 2 Ge–Ge between their own atoms. The film has just enough oxygen to close every shell. The learned potentials NEP89 and PET-MAD melted the film and cooled it over about 140 ps, with restraints that kept the faces' chosen bonds, the layers and a small dipole, and kept it from crystallising. It was chosen from several such quenches for a clean gap and a weak field in the channel, in r²SCAN. r²SCAN made and undid 12 defects in it, to let it settle, and relaxed its atoms and its period. A real interface has many local structures, and this is only one model. ", "method": "Plane-wave PAW DFT in our DFT code, with waves that fade out about a cutoff of 510 eV and end at 561, the one k-point (¼, ¼, ¼) and 0.01 eV of Gaussian smearing. The meta-GGA r²SCAN and the screened hybrid HSE06 each relaxed all the atoms, at a fixed lattice. The learned potential PET-MAD, which knows no charge, relaxed 90 starts near this site and proposed 18 forms. Rough neutral single points, and then the relaxed states' orbitals, suggested which charges could be stable with the Fermi level between about -1.6 and 2.5 eV on HSE06's scale below. No charge past ±4 was tried, nor past ±2 in a cell that differs from the clean one only by an O atom or an added H. r²SCAN relaxed the likeliest forms, and some that were built by rule, with the charge +2, +1 or 0. In each charge that it held, it also relaxed any new form among the lowest two that another learned potential found from those forms and 32 or more distortions. That search had two rounds, whose starts and forms are counted together, repeats included. The second had more and other distortions, and handed up to twice as many forms to r²SCAN. HSE06 relaxed the lowest of them and further starts, with the charge +2, +1 or 0. Each charge's lowest state was then solved again, in every functional, with a free spin and a search for lower electronic states. A charge counts only if it stays at the defect. Its periodic images are removed by this study's own solution of Komsa and Pasquarello's model, with a Gaussian charge and a fitted dipole between layers of calculated permittivity, lined up at the far atoms. As a check, HSE06 relaxed each state again in a cell of twice the area, without that search. A layer's band edges are calculated apart, in the same functional on a k-mesh, and lined up by the potential at its inner atoms. They are the bulk material's, and lack a thin layer's confinement, though a monolayer's are those of the lone sheet. A crystal's have r²SCAN's shift from spin–orbit coupling, which nothing else has, and a glass's lie in the tails of its bands. No energy has vibrations or temperature.", "known_errors": "Against 10 measured levels of dangling bonds at Si and SiC under SiO₂, HSE06 was 0.58 eV off on average (28% of the gap). That failed our check, as it did no better between like cases than predicting no change. On Si its +1/0 levels were on average 0.31 eV too low (28%), and its 0/−1 levels 0.13 eV too high (12%). On SiC those of a C adatom over a second-layer C, which may not be the measured centre, were 2.01 eV too high (62%). Against 46 measured levels of main-group defects in bulk crystals, placed in the middle of such stacks' channels, HSE06 gave a value for 43, and was 0.13 eV off on average (7% of the gap). That missed our marks, but beat predicting no change between like cases. Against 24 measured levels of transition metals placed likewise, HSE06 was 0.18 eV off on average (13% of the gap). That passed our check. Against 9 measured levels in insulators, which are less surely assigned, HSE06 gave a value for 7, and was 0.54 eV off on average (8% of the insulator's calculated gap), mostly too low. That missed our marks, but beat predicting no change between like cases. Against 36 measured valence offsets at insulators, HSE06 was 0.73 eV off on average (36% of their size), mostly too low. That missed our marks, but beat predicting no change between like cases. HSE06's isotropic hyperfine couplings were a median of 22% from 9 measured ones. That missed our marks, but beat predicting no change between like cases. This stack's HSE06 barrier for holes from Ge into amorphous Al₂O₃, as a mean over its interfaces, is 0.90 eV (28%) under one laboratory's measurement. A 4×4 k-mesh moved r²SCAN's formation energies of seven defects by up to 0.03 eV (about 1%) in a stack on Si that is 12 Å wide, and a Si vacancy's by 0.18 eV (about 5%) in one of 11 Å. The search for forms had one round unless the method says two, and it can miss a lower one, above all in a glass. After one round, a harder search put some charge over 0.1 eV lower in r²SCAN in 18 of 70 random defects, by 0.55 eV on average (19% of those formation energies) and up to 1.3. After two, a third round did so in 8 of 50 others, by 0.47 eV on average (23% of those formation energies) and up to 1.0. A state with fewer than two unpaired electrons had our DFT code's light search for lower electronic states, and its standard one lowered none of 180 such states. In 139 defects, VASP's r²SCAN levels on the same structures differed by 0.02 eV on average (0.8% of the first layer's HSE06 gap).", "notes": ["In HSE06 these atoms have left their sites in the clean stack, by up to 1.6 Å: in charge +2, +1 and 0, Al123. The energies and levels of such a charge include that rearrangement.", "In HSE06's charge +2 the stack has rebonded well beyond the defect, and an atom over 5 Å away has moved by over 1 Å. Its energy and levels include that rearrangement.", "A cell of twice the area moves HSE06's energy of charge +2 by +0.36 eV, so the values aren't converged to better than that.", "No vacancy was annealed. An ionic glass can close up around an ionised one, so charge +2 may reach lower forms, which would raise its levels. In two bulk cells of amorphous IGZO, anneals gained 0.5 to 0.9 eV, though much of that may have been the glass's own ageing.", "The defect may have further levels in its own layer's wider gap, since a charge whose orbital lies in the bands of Ge can't be kept on it here.", "A level within about 1 eV of an edge of amorphous Al₂O₃ may be that of a carrier which the glass traps by itself, beside the defect.", "At a level outside the gap of Ge, one of the two charges would in time give its carrier to those bands. It stays at the defect here, since this thin cell's gap is wider or its own atoms hold it."], "conventions": "Edges, levels and orbitals count from each functional's own valence edge of Ge, where that layer comes nearest to the defect. A formation energy has the Fermi level there, and exchanges atoms with O₂ molecules. Atoms keep their numbers in the clean stack. The near atoms' places count from the defect's centre, with z across the layers. Each is at its periodic image nearest that, so a bond may cross the cell's edge. An IAO charge is an atom's charge in our DFT code's intrinsic atomic orbitals. A distortion includes any shift of whole layers against each other, which so small a cell can exaggerate.", "the_site_in_the_clean_stack_in_HSE06": {"atoms": [{"atom": "O140", "bonds_angstrom": ["Al 1.805", "Al 1.854", "Al 1.877"], "bond_angles_degrees": [111.8, 118.5, 121.4], "iao_charge": -0.88}], "distances_between_its_neighbours_angstrom": [3.09, 3.14, 3.21]}, "band_edges_eV": {"HSE06": {"Ge": {"valence": 0.0, "conduction": 0.67}, "amorphous Al₂O₃": {"conduction": 3.17}}, "HISS": {"Ge": {"valence": 0.0, "conduction": 0.93}, "amorphous Al₂O₃": {"valence": -2.69, "conduction": 3.81}}, "TASK": {"Ge": {"valence": 0.0, "conduction": 0.73}, "amorphous Al₂O₃": {"valence": -1.8, "conduction": 4.32}}, "r²SCAN": {"Ge": {"valence": 0.0, "conduction": 0.26}, "amorphous Al₂O₃": {"valence": -1.65, "conduction": 2.73}}, "G₀W₀ from HSE06, in the bulk crystal, on HSE06's scale, with no like correction to the defect's levels": {"known_error": "G₀W₀'s edges aren't shown to be better than the hybrids'.", "Ge": {"valence": -0.51, "conduction": 0.27}}}, "lowest held charges as the Fermi level rises through the gap of Ge": {"HSE06": ["+2"], "HISS": ["+2"], "TASK": ["+2"], "r²SCAN": ["+2"]}, "charge_transition_levels": [{"charges": "+2/+1", "against Ge": {"over the conduction edge": ["HSE06", "HISS", "TASK", "r²SCAN"]}, "in_HSE06": {"both_charges_can_be_the_lowest": false, "mass_weighted_distortion_angstrom_root_u": 19.8, "note": "The two charges differ in their bonds, so the distortion and any relaxation energy include that rebonding, which may have a barrier.", "from the edges of Ge, eV": {"under_conduction": -2.91}, "from the edges of amorphous Al₂O₃, eV": {"over_valence": 5.84, "under_conduction": -0.41}, "eV in a cell of twice the area": 3.15}}, {"charges": "+2/0", "eV": {"HSE06": 2.44, "HISS": 2.82, "TASK": 2.49, "r²SCAN": 2.21}, "against Ge": {"over the conduction edge": ["HSE06", "HISS", "TASK", "r²SCAN"]}, "in_HSE06": {"both_charges_can_be_the_lowest": true, "mass_weighted_distortion_angstrom_root_u": 21.5, "note": "The two charges differ in their bonds, so the distortion and any relaxation energy include that rebonding, which may have a barrier.", "from the edges of Ge, eV": {"over_valence": 2.44, "under_conduction": -1.78}, "from the edges of amorphous Al₂O₃, eV": {"over_valence": 4.71, "under_conduction": 0.73}, "eV in a cell of twice the area": 2.26}}, {"charges": "+1/0", "eV": {"HSE06": 1.31, "HISS": 1.62, "TASK": 1.3, "r²SCAN": 1.15}, "against Ge": {"over the conduction edge": ["HSE06", "HISS", "TASK", "r²SCAN"]}, "in_HSE06": {"both_charges_can_be_the_lowest": false, "mass_weighted_distortion_angstrom_root_u": 4.4, "note": "The two charges differ in their bonds, so the distortion and any relaxation energy include that rebonding, which may have a barrier.", "from the edges of Ge, eV": {"over_valence": 1.31, "under_conduction": -0.64}, "from the edges of amorphous Al₂O₃, eV": {"over_valence": 3.57, "under_conduction": 1.86}, "eV in a cell of twice the area": 1.37}}], "charge_states": [{"charge": "+2", "formation_energy_eV": {"HSE06": 1.69, "HISS": 1.39, "r²SCAN": 2.45}, "in_HSE06": {"net_spin_moment_mu_B": 0, "atoms": [{"atom": "Al152", "bonds_angstrom": {"O129": 1.681, "O212": 1.778, "O155": 1.788, "O216": 1.82}, "bond_angles_degrees": [85.5, 88.2, 107.7, 110.1, 115.4, 136.9], "iao_charge": 1.39, "iao_charge_in_the_clean_stack": 1.34}, {"atom": "Al123", "bonds_angstrom": {"O119": 1.77, "O125": 1.824, "O163": 1.828, "O220": 1.937, "O210": 2.143}, "iao_charge": 1.35, "iao_charge_in_the_clean_stack": 1.33}, {"atom": "Al229", "bonds_angstrom": {"O167": 1.701, "O194": 1.798, "O126": 1.8, "O170": 1.833}, "bond_angles_degrees": [96.5, 104.4, 106.9, 108.1, 110.8, 127.9], "iao_charge": 1.38, "iao_charge_in_the_clean_stack": 1.32}, {"atom": "Ge94", "bonds_angstrom": {"O105": 1.756, "Ge85": 2.426, "Ge86": 2.443, "Ge93": 2.559}, "bond_angles_degrees": [102.4, 103.0, 105.4, 105.9, 113.9, 126.7], "iao_charge": 0.57, "iao_charge_in_the_clean_stack": 0.72}, {"atom": "O131", "bonds_angstrom": {"Al209": 1.71, "Al153": 1.723}, "bond_angles_degrees": [116.8], "iao_charge": -0.96, "iao_charge_in_the_clean_stack": -0.91}, {"atom": "O105", "bonds_angstrom": {"Al199": 1.711, "Ge94": 1.756}, "bond_angles_degrees": [132.1], "iao_charge": -0.86, "iao_charge_in_the_clean_stack": -0.83}, {"atom": "Al153", "bonds_angstrom": {"O189": 1.685, "O131": 1.723, "O207": 1.795, "O126": 1.835}, "bond_angles_degrees": [96.5, 101.8, 102.8, 105.5, 119.3, 125.3], "iao_charge": 1.32, "iao_charge_in_the_clean_stack": 1.29}, {"atom": "Al120", "bonds_angstrom": {"O203": 1.722, "O134": 1.751, "O207": 1.764, "O170": 1.786}, "bond_angles_degrees": [98.3, 104.8, 109.3, 110.8, 112.5, 119.7], "iao_charge": 1.38, "iao_charge_in_the_clean_stack": 1.39}], "distances_across_the_defect_angstrom": {"Al152–Al229": 4.06, "Al152–Al123": 4.38, "Al123–Al229": 5.1}, "new_bonds_angstrom": {"O110–Al201": 1.91, "Al120–O207": 1.76, "Al122–O203": 2.08, "Al136–O163": 1.87, "Al185–O228": 1.83}, "broken_bonds_angstrom": {"Ge94–O131": 3.02, "O105–Al153": 3.17, "Al120–O126": 2.8, "O129–Al201": 3.73, "Al136–O172": 2.62, "O163–Al185": 2.85, "O167–Al199": 3.42, "O203–Al222": 2.83, "O207–Al209": 3.04}, "largest_move_of_a_host_atom_angstrom": {"within 5 Å": 1.28, "beyond": 1.41}, "included_correction_for_periodic_images_eV": 0.12, "near_atoms_angstrom": {"O129": [0.37, 1.16, 1.38], "Al152": [1.52, -0.06, 1.46], "O194": [-0.7, 0.25, -2.34], "O220": [-2.56, 0.44, -0.14], "Al229": [0.33, 1.69, -2.01], "O155": [1.52, -1.85, 1.54], "O125": [-1.49, -1.28, 2.33], "O170": [0.1, 2.97, -0.72], "Al165": [0.29, 2.85, 1.08], "O167": [1.98, 1.26, -1.99], "Al123": [-2.69, -1.14, 0.96], "O212": [3.01, 0.44, 0.62], "O119": [-2.39, -2.18, -0.44], "O211": [0.31, -3.21, -0.81], "O200": [1.55, -1.23, -2.84], "Al177": [1.56, -3.18, 0.4], "Al235": [3.27, 1.33, -0.88], "O216": [2.48, -0.14, 3.0], "O189": [-2.54, 2.19, -2.52], "O163": [-3.71, 0.01, 1.94], "O126": [0.06, 2.77, -3.42], "Al120": [-0.11, 4.63, -1.34], "Al153": [-1.7, 3.29, -3.48], "O210": [-3.99, -2.67, 1.73], "O207": [-1.54, 4.69], "O203": [-0.64, -5.63, -0.12], "Al199": [1.24, 4.02, -3.86], "O134": [1.22, 5.07, -2.38], "O131": [-2.49, 3.98, -4.85], "O105": [0.55, 4.52, -5.35], "Ge93": [-1.9, 1.79, -6.58], "Ge94": [-0.13, 3.63, -6.7], "Al209": [5.26, -4.55], "Ge86": [1.76, 2.49, -7.75], "Ge85": [-1.1, 5.38, -8.05]}}, "change of HSE06's formation energy in a cell of twice the area, eV": 0.36, "higher_forms_without_the_electronic_search": {"r²SCAN": [{"eV_higher": 0.67, "net_spin_moment_mu_B": 0, "new_bonds_angstrom": {"Al120–O207": 1.77, "Al122–O203": 2.12, "Al123–O210": 2.08, "Al136–O163": 1.88, "Al185–O228": 1.82}, "broken_bonds_angstrom": {"Ge94–O131": 3.01, "O105–Al153": 3.15, "Al120–O126": 2.79, "Al136–O172": 2.49, "O163–Al185": 2.78, "O167–Al199": 3.33, "O203–Al222": 2.85, "O207–Al209": 3.11}}, {"eV_higher": 2.24, "net_spin_moment_mu_B": 0, "new_bonds_angstrom": {"Al123–O210": 1.87, "Al185–O228": 1.82}, "broken_bonds_angstrom": {"Ge94–O131": 2.71, "Al123–O220": 3.59, "O163–Al185": 3.0}}, {"eV_higher": 3.17, "net_spin_moment_mu_B": 0, "new_bonds_angstrom": {"Al147–O234": 1.81, "O220–Al229": 1.94}, "broken_bonds_angstrom": {"O119–Al144": 2.69, "Al147–O220": 3.16, "Al160–O234": 2.66}}]}}, {"charge": "+1", "formation_energy_eV": {"HSE06": 5.27, "HISS": 5.41, "r²SCAN": 5.73}, "in_HSE06": {"net_spin_moment_mu_B": 1, "atoms": [{"atom": "Al152", "bonds_angstrom": {"O129": 1.797, "O212": 1.809, "O155": 1.821, "O216": 2.018}, "bond_angles_degrees": [78.7, 82.7, 88.9, 109.9, 113.4, 132.8], "iao_charge": 1.12, "iao_charge_in_the_clean_stack": 1.34}, {"atom": "Al123", "bonds_angstrom": {"O163": 1.699, "O119": 1.738, "O125": 1.767, "O210": 1.866}, "bond_angles_degrees": [101.9, 102.5, 102.9, 107.1, 120.1, 120.4], "iao_charge": 1.33, "iao_charge_in_the_clean_stack": 1.33}, {"atom": "Al229", "bonds_angstrom": {"O194": 1.816, "O170": 1.825, "O126": 1.852, "O167": 2.011, "O220": 2.172}, "iao_charge": 1.17, "iao_charge_in_the_clean_stack": 1.32}, {"atom": "O220", "bonds_angstrom": {"Al154": 1.754, "Al147": 1.764, "Al229": 2.172}, "bond_angles_degrees": [85.4, 119.6, 154.7], "iao_charge": -0.91, "iao_charge_in_the_clean_stack": -0.89}, {"atom": "O163", "bonds_angstrom": {"Al123": 1.699, "Al154": 1.743}, "bond_angles_degrees": [130.4], "iao_charge": -0.93, "iao_charge_in_the_clean_stack": -0.9}, {"atom": "Al185", "bonds_angstrom": {"O192": 1.778, "O225": 1.786, "O210": 1.803, "O228": 1.818}, "bond_angles_degrees": [104.1, 104.6, 105.5, 107.5, 113.4, 120.2], "iao_charge": 1.37, "iao_charge_in_the_clean_stack": 1.34}], "distances_across_the_defect_angstrom": {"Al152–Al229": 3.35, "Al152–Al123": 4.39, "Al123–Al229": 4.72}, "new_bonds_angstrom": {"Al123–O210": 1.87, "Al185–O228": 1.82}, "broken_bonds_angstrom": {"Al123–O220": 3.5, "O163–Al185": 2.96}, "largest_move_of_a_host_atom_angstrom": {"within 5 Å": 1.62, "beyond": 1.17}, "hirshfeld_spins": {"Al152": 0.34, "Al229": 0.26}, "hyperfine_couplings_MHz": [{"atom": "Al152", "isotope": "Al-27", "isotropic": 400.9, "principal_values": [378.8, 379.3, 444.5]}, {"atom": "Al229", "isotope": "Al-27", "isotropic": 235.8, "principal_values": [221.1, 221.3, 265.1]}, {"atom": "O212", "isotope": "O-17", "isotropic": -68.4, "principal_values": [-79.1, -63.2, -62.9]}, {"atom": "O129", "isotope": "O-17", "isotropic": -53.7, "principal_values": [-64.7, -48.3, -48.0]}], "localised_orbitals": [{"eV": 0.2, "spin": "up", "filling": 1.0, "share_on_the_near_atoms": 0.93, "largest_shares": {"Al152": 0.34, "Al229": 0.24, "O212": 0.06, "O129": 0.05}}], "included_correction_for_periodic_images_eV": 0.09, "near_atoms_angstrom": {"Al152": [1.34, -0.04, 1.33], "Al229": [-0.04, 1.44, -1.35], "O129": [0.46, 1.24, 2.24], "O194": [-0.76, 0.26, -2.52], "O220": [-2.12, 1.43, -0.74], "O170": [0.34, 2.74, -0.13], "O155": [1.43, -1.85, 1.5], "O212": [2.82, 0.58, 0.48], "O119": [-2.47, -1.99, -0.44], "O125": [-1.58, -1.5, 2.42], "O167": [1.77, 1.76, -2.16], "Al165": [0.38, 2.89, 1.58], "Al123": [-2.82, -1.43, 1.16], "O211": [0.25, -3.32, -0.89], "O200": [1.6, -1.19, -2.88], "Al177": [1.48, -3.17, 0.36], "Al147": [-2.46, 0.93, -2.4], "Al235": [3.1, 1.47, -1.05], "O163": [-3.5, 0.11, 1.41], "Al154": [-3.44, 1.54, 0.42], "O126": [-0.38, 2.94, -2.38], "O216": [2.62, -0.22, 2.88], "O210": [-4.07, -2.68, 1.74], "O225": [-5.17, -1.47, -0.57], "O192": [5.25, -0.49, 1.96], "O228": [4.61, -3.35, 0.88], "Al185": [-5.59, -1.95, 1.09]}}, "change of HSE06's formation energy in a cell of twice the area, eV": -0.07, "higher_forms_without_the_electronic_search": {"r²SCAN": [{"eV_higher": 0.62, "net_spin_moment_mu_B": 1}]}}, {"charge": "0", "formation_energy_eV": {"HSE06": 6.57, "HISS": 7.03, "r²SCAN": 6.88}, "in_HSE06": {"net_spin_moment_mu_B": 0, "atoms": [{"atom": "Al152", "bonds_angstrom": {"O212": 1.861, "O129": 1.873, "O155": 1.895, "Al229": 2.687}, "bond_angles_degrees": [95.9, 97.2, 99.8, 102.4, 114.7, 140.4], "iao_charge": 0.85, "iao_charge_in_the_clean_stack": 1.34}, {"atom": "Al123", "bonds_angstrom": {"O163": 1.698, "O119": 1.736, "O125": 1.763, "O210": 1.868}, "bond_angles_degrees": [101.9, 102.3, 102.5, 107.5, 120.2, 120.5], "iao_charge": 1.32, "iao_charge_in_the_clean_stack": 1.33}, {"atom": "Al229", "bonds_angstrom": {"O194": 1.868, "O170": 1.877, "O126": 1.991, "O220": 1.994, "Al152": 2.687}, "iao_charge": 0.98, "iao_charge_in_the_clean_stack": 1.32}, {"atom": "O220", "bonds_angstrom": {"Al154": 1.758, "Al147": 1.777, "Al229": 1.994}, "bond_angles_degrees": [89.0, 120.5, 149.2], "iao_charge": -0.9, "iao_charge_in_the_clean_stack": -0.89}, {"atom": "O216", "bonds_angstrom": {"Al151": 1.738, "Al141": 1.815, "Al213": 1.835}, "bond_angles_degrees": [98.0, 118.4, 137.1], "iao_charge": -0.92, "iao_charge_in_the_clean_stack": -0.89}, {"atom": "O163", "bonds_angstrom": {"Al123": 1.698, "Al154": 1.737}, "bond_angles_degrees": [131.2], "iao_charge": -0.93, "iao_charge_in_the_clean_stack": -0.9}, {"atom": "Al185", "bonds_angstrom": {"O192": 1.773, "O225": 1.79, "O210": 1.81, "O228": 1.82}, "bond_angles_degrees": [103.3, 103.9, 105.3, 107.5, 114.0, 121.1], "iao_charge": 1.36, "iao_charge_in_the_clean_stack": 1.34}, {"atom": "O167", "bonds_angstrom": {"Al235": 1.724, "Al199": 1.77}, "bond_angles_degrees": [135.4], "iao_charge": -0.92, "iao_charge_in_the_clean_stack": -0.89}], "distances_across_the_defect_angstrom": {"Al152–Al229": 2.69, "Al152–Al123": 4.14, "Al123–Al229": 4.41}, "new_bonds_angstrom": {"Al123–O210": 1.87, "Al152–Al229": 2.69, "Al185–O228": 1.82, "O220–Al229": 1.99}, "broken_bonds_angstrom": {"Al123–O220": 3.51, "Al152–O216": 2.77, "O163–Al185": 2.96, "O167–Al229": 2.5}, "largest_move_of_a_host_atom_angstrom": {"within 5 Å": 1.63, "beyond": 1.17}, "localised_orbitals": [{"eV": 0.18, "spin": "both", "filling": 1.0, "share_on_the_near_atoms": 0.94, "largest_shares": {"Al152": 0.38, "Al229": 0.26}}], "included_correction_for_periodic_images_eV": -0.01, "near_atoms_angstrom": {"Al152": [1.04, -0.01, 0.85], "Al229": [-0.21, 1.27, -1.15], "O129": [0.53, 1.19, 2.2], "O155": [1.41, -1.76, 1.46], "O220": [-2.16, 1.43, -0.76], "O194": [-0.85, 0.23, -2.56], "O170": [0.35, 2.74, -0.12], "O212": [2.77, 0.56, 0.45], "O119": [-2.48, -2.0, -0.44], "O125": [-1.6, -1.51, 2.42], "Al165": [0.42, 2.87, 1.59], "Al123": [-2.83, -1.43, 1.16], "O211": [0.25, -3.33, -0.89], "Al177": [1.48, -3.13, 0.36], "O167": [1.94, 1.78, -2.31], "O200": [1.59, -1.2, -2.9], "Al235": [3.1, 1.47, -1.07], "Al147": [-2.5, 0.94, -2.44], "O126": [-0.37, 2.84], "O163": [-3.5, 0.11, 1.4], "Al154": [-3.46, 1.54, 0.42], "O216": [2.77, -0.27, 3.01], "Al151": [3.78, 0.59, 1.89], "Al141": [2.19, -1.98, 3.23], "Al199": [1.39, 3.22, -3.18], "O210": [-4.09, -2.68, 1.75], "O225": [-5.15, -1.47, -0.57], "Al213": [2.81, 0.22, 4.78], "O192": [5.24, -0.47, 1.94], "O228": [4.6, -3.33, 0.87], "Al185": [-5.6, -1.94, 1.1]}}, "change of HSE06's formation energy in a cell of twice the area, eV": -0.01, "higher_forms_without_the_electronic_search": {"HSE06": [{"eV_higher": 0.17, "net_spin_moment_mu_B": 0, "broken_bonds_angstrom": {"Al152–O216": 2.63}}], "r²SCAN": [{"eV_higher": 0.18, "net_spin_moment_mu_B": 0, "broken_bonds_angstrom": {"Al152–O216": 2.62}}]}}], "to_add_to_HSE06's_formation_energies_eV": {"with O from amorphous Al₂O₃ that is in equilibrium with the element Al": -5.0}, "agreement_of_the_functionals": {"formation_energies_of_one_sign": "3 of 3"}, "run_times": ["r²SCAN relaxation in our DFT code, 11 runs (241 to 242 atoms): 102 to 2,367 s each on 16 vCPUs (AMD EPYC, Intel Xeon).", "search of the defect's forms with the learned potential PET-MAD, 2 runs (241 atoms): 443 to 812 s each on 16 vCPUs (AMD EPYC).", "r²SCAN single point with a search for lower states in our DFT code (242 atoms): 150 s on 16 vCPUs (AMD EPYC).", "r²SCAN rough single points on the proposed forms in our DFT code, 5 runs (241 atoms): 78 to 481 s each on 16 vCPUs (AMD EPYC, Intel Xeon).", "relaxations with a learned potential, and not DFT, 6 runs (241 atoms): 7 to 17 s each on one shared H100.", "r²SCAN relaxation in our DFT code, 10 runs (241 to 242 atoms): 13 to 30 s each on one H100.", "r²SCAN single point with a search for lower states in our DFT code, 5 runs (241 atoms): 14 to 18 s each on one H100.", "HSE06 relaxation in our DFT code (242 atoms): 231 s on 32 vCPUs (AMD EPYC).", "HSE06 single point with a search for lower states in our DFT code, 6 runs (241 to 242 atoms): 47 to 182 s each on one H100.", "HSE06 relaxation in our DFT code, 8 runs (241 to 484 atoms): 23 to 98 s each on one H100.", "HISS single point with a search for lower states in our DFT code, 3 runs (241 atoms): 60 to 66 s each on one H100.", "HISS single point with a search for lower states in our DFT code (242 atoms): 83 s on one H200.", "TASK single point with a search for lower states in our DFT code, 3 runs (241 atoms): 13 to 19 s each on one H100.", "TASK single point with a search for lower states in our DFT code (242 atoms): 160 s on 16 vCPUs (AMD EPYC)."]}